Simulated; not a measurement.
{"property": "core-level binding energies and their shifts (XPS)", "surface": "bare α-Al₂O₃(0001)", "species": "What this step leaves on the surface.", "step": "Further dissociation, on bare α-Al₂O₃(0001): first WF₆ dissociates at its bond to F; and in this step the fragment gives F to the face", "equation": "WF₅* → WF₄* + F*", "notation": "A star marks what is bound to the surface.", "molecules": ["WF₆, tungsten hexafluoride"], "structure_from": "r²SCAN+rVV10 in our DFT code relaxed it, after a search with a learned potential. Nothing here shows that the step occurs, and the product may have lower forms.", "series": ["Core levels after a step on several surfaces: first WF₆ dissociates at its bond to F; and in this step the fragment gives F to the face, changing the surface", "Core levels after a step on bare α-Al₂O₃(0001): WF₆ loses one F after another, the first as it arrives from the gas, changing the number of ligands already lost"], "slab": "The slab was cut from the bulk crystal, with 4 Al–O₃–Al layers, of which the lowest is held. Its back is bare and relaxed. Here its cell has 56 Al, 84 O, W and 6 F in all, on 1.37 nm², which makes 0.73 of the added species per nm².", "definition": "A binding energy is the energy that takes one electron out of that atom's core shell, with the other electrons relaxed and the nuclei held, as in the main line of an X-ray photoelectron spectrum (XPS). It counts from the clean face's vacuum level, with the substrate's own lines held where they are on the clean face, as spectra are aligned in practice. A measured spectrum counts from the sample's Fermi level, and so lies several eV lower, so it's the distances between the lines here, the substrate's included, that compare with one. A shift is this line less the other, so that a positive one is a higher binding energy. Its initial-state part is the change in the depth of the shell's Kohn–Sham level without a hole, and its final-state part is the rest, which is negative where the hole is better screened. Satellites, multiplets and vibrations are left out.", "method": "Plane-wave PAW DFT in VASP 6.6.1, in r²SCAN, HSE06 and PBEsol, all on that one structure, with a cutoff of 450 eV, real-space projectors, Gaussian smearing of 0.05 eV, the Γ point, and the Coulomb kernel cut off across the vacuum. The PAW files are Al_GW, O, W_sv_GW and F. Each energy is the difference of two self-consistent total energies, with and without the hole (ΔSCF). The hole is spherical and has no spin, and the rest of the core is frozen. The runs have no spin. The electron leaves the slab. Our own classical correction turns the thin slab, with a hole in every cell, into a thick solid with one hole. It treats the hole as a charge in a layered dielectric (after Komsa and Pasquarello, Phys. Rev. Lett. 110, 095505, 2013), whose permittivity is the slab's own answer to a field in r²SCAN. With a hole the bands' fillings are held, with few or no empty bands, so VASP's warnings of too few bands and of their order are expected. The energy is minimised until a step gains under 3 meV, or for at most 16 steps (twice, if those still gain over 30), in PBEsol from the ground state's orbitals, and then in each other functional from the last one's. That aims at the state which grows out of the ground state, though where the hole pulls an empty level down, electrons can drift into it. Charges are Bader's, from critic2, and count the hole's own. They're only a rough guide to a shift, since a hole makes its atom's basin swell, and the border between two atoms of one element moves easily. So a species' gain of Bader electrons overstates what the hole draws from the slab, most of all where its atom is bonded to the surface. A bond here is a distance within about 0.4 Å of the sum of two covalent radii.", "scale": "The calculation gives only differences, so each functional is made to match one measured line of each element, which no shift depends on: W 4f7/2 at 31.4 eV from the Fermi level in tungsten (as given by the X-Ray Data Booklet), with HSE06 made to match r²SCAN on a smaller cell of it; F 1s at 694.31 eV in HF gas (as given by Beach, 1985); O 1s at 539.9 eV in H2O gas (as given by Ozaki et al., 2016); Al 2p3/2 at 72.7 eV from the Fermi level in aluminium (as given by Preobrajenski et al., 2021), with HSE06 made to match r²SCAN on AlCl3 gas instead. ", "known_errors": "Our lab check was on OH, water and small molecules on oxides, half of them on TiO₂. r²SCAN missed 14 measured shifts between two lines of one element in one sample by 0.30 eV on average, or 11% of their mean size (HSE06 by 0.31 eV and PBEsol by 0.29 eV), and by 1.1 at most, and had the right sign in 14 of the 14 of 0.2 eV or more. It missed 4 distances between lines of unlike elements by 0.34 eV on average, or 0.16% (HSE06 by 0.26 eV and PBEsol by 0.53 eV), and by 0.5 at most. That met our own marks. It had no case like this one, with such a species on this sort of substrate, so these values' errors may be larger. A transition metal's own line in a compound is less sure: r²SCAN missed 6 measured shifts of Ti, Cr, Fe and Co between gases by 0.45 eV on average, or 18% (HSE06 by 0.30 eV). The scale of W and Al is set in a metallic crystal, and carries over to other materials less well. On such scales r²SCAN's binding energies of gases were off from measurements by -0.1 to +0.1 eV for Sn, -1.2 to -0.3 eV for Ti, -1.1 to -0.3 eV for Cr, +0.3 to +0.4 eV for Fe and +0.2 to +0.9 eV for Co (at most 0.3%), and no other element was tested. A distance between such a line and another element's has that error too, and shifts between like compounds should be surer. On the molecules by which we chose the PAW files, r²SCAN's shifts differed on average from those of all-electron PySCF, whose whole core relaxes, by 0.07 eV for W (1%; 4 molecules; 0.03 eV in the final-state part alone), 0.03 eV for F (3%; 8 molecules; 0.01 eV in the final-state part alone), 0.03 eV for O (2%; 8 molecules; 0.05 eV in the final-state part alone) and 0.15 eV for Al (6%; 6 molecules; 0.09 eV in the final-state part alone). In tests on a few insulators and semiconductors, a line moved by 0.03 eV on average and 0.16 at most with the holes twice as far apart, at the same coverage (21 holes, in PBEsol); by 0.03 eV on average and 0.10 at most with a thicker slab (9 holes, in PBEsol); by 0.01 eV on average and 0.08 at most with a finer k-mesh (15 holes, in PBEsol); by 0.03 eV on average and 0.13 at most with a cutoff of 600 eV and exact projectors (9 holes, in r²SCAN). Between our thin slabs of one compound, the distance of the substrate's own lines from each other varies by up to about 0.4 eV (0.7 in SrTiO₃). No shift of a surface species from a free molecule was checked against measurements, and such a one also has the error of the face's vacuum level. The lines are for this coverage, and include the field of the species in the other cells. In three PBEsol tests outside metals, a quarter of the coverage moved a line by 0.14 to 0.37 eV, or 14 to 27% of the species' change to the vacuum level. A line also depends on its structure: bonds 0.02 Å shorter moved one molecule's Hf 4f by 0.22 eV.", "doubts_on_the_structure": ["Each line's atom is described by its bonds in the structure that was used."], "not_calculated": "The lines of 1 further sort of atom in or beside the species.", "substrate": {"about": "Its own lines are of a hole on one atom near the clean slab's middle, which is only 3 Å under its outermost atoms, moved by their initial-state shifts to the mean of that element's atoms there.", "binding_energy_eV": {"Al 2p3/2": {"r²SCAN": 78.69, "HSE06": 78.57, "PBEsol": 78.47}, "O 1s": {"r²SCAN": 535.34, "HSE06": 535.24, "PBEsol": 535.46}}, "electronic_permittivity_in_the_slab's_middle_in_r²SCAN": 3.2, "change_of_the_vacuum_level_from_the_clean_face's_in_r²SCAN_eV": 1.45}, "lines": [{"line": "W 4f7/2", "atom": "W1", "which_is": "W in F4W, bonded to 4 F, and to 3 O of the surface", "atoms_like_it_with_itself": 1, "bond_lengths_ang": {"F": [1.84, 1.85, 2.11, 2.13], "surface O": [1.73, 2.08, 2.08]}, "height_over_the_clean_face's_outermost_heavy_atom_ang": 1.4, "doubt": "Its energy was slow to settle, probably as electrons drifted into a level that the hole pulls down. So every functional's value may include some or all of that transfer, and a measured line may be split, or lie higher. The functionals differ by over 1 eV, which is far more than usual.", "binding_energy_eV": {"r²SCAN": 42.03, "HSE06": 42.63, "PBEsol": 41.55}, "shifts": [{"from": "free WF6's W bonded to 6 F", "eV": {"r²SCAN": -3.84, "HSE06": -3.82, "PBEsol": -3.63}, "initial-state_part_in_r²SCAN_eV": -1.56, "final-state_part_in_r²SCAN_eV": -2.28}], "in_r²SCAN": {"bader_charge_without_and_with_the_hole_e": [3.16, 2.93], "species'_gain_of_bader_electrons_with_the_hole": 0.85, "correction_for_the_hole's_images_already_included_eV": 2.19}}, {"line": "F 1s", "atom": "F2", "which_is": "F in F4W, bonded to W, and to Al of the surface", "atoms_like_it_with_itself": 2, "bond_lengths_ang": {"W": [2.11], "surface Al": [1.79]}, "height_over_the_clean_face's_outermost_heavy_atom_ang": 1.9, "binding_energy_eV": {"r²SCAN": 691.75, "HSE06": 691.73, "PBEsol": 691.67}, "shifts": [{"from": "free WF6's F bonded to W", "eV": {"r²SCAN": -1.64, "HSE06": -1.72, "PBEsol": -1.67}, "initial-state_part_in_r²SCAN_eV": -0.99, "final-state_part_in_r²SCAN_eV": -0.65}], "in_r²SCAN": {"bader_charge_without_and_with_the_hole_e": [-0.78, -0.02], "species'_gain_of_bader_electrons_with_the_hole": 0.31, "correction_for_the_hole's_images_already_included_eV": 2.35}}, {"line": "F 1s", "atom": "F3", "which_is": "F, bonded to Al of the surface", "atoms_like_it_with_itself": 1, "bond_lengths_ang": {"surface Al": [1.66]}, "height_over_the_clean_face's_outermost_heavy_atom_ang": 2.2, "binding_energy_eV": {"r²SCAN": 688.51, "HSE06": 688.41, "PBEsol": 688.58}, "shifts": [{"from": "free WF6's F bonded to W", "eV": {"r²SCAN": -4.89, "HSE06": -5.04, "PBEsol": -4.76}, "initial-state_part_in_r²SCAN_eV": -5.06, "final-state_part_in_r²SCAN_eV": 0.17}], "in_r²SCAN": {"bader_charge_without_and_with_the_hole_e": [-0.86, 0.02], "species'_gain_of_bader_electrons_with_the_hole": 0.11, "correction_for_the_hole's_images_already_included_eV": 2.44}}, {"line": "F 1s", "atom": "F4", "which_is": "F, bonded to Al of the surface", "atoms_like_it_with_itself": 1, "bond_lengths_ang": {"surface Al": [1.64]}, "height_over_the_clean_face's_outermost_heavy_atom_ang": 2.4, "binding_energy_eV": {"r²SCAN": 689.49, "HSE06": 689.38, "PBEsol": 689.52}, "shifts": [{"from": "free WF6's F bonded to W", "eV": {"r²SCAN": -3.9, "HSE06": -4.07, "PBEsol": -3.82}, "initial-state_part_in_r²SCAN_eV": -4.01, "final-state_part_in_r²SCAN_eV": 0.11}], "in_r²SCAN": {"bader_charge_without_and_with_the_hole_e": [-0.85, 0.02], "species'_gain_of_bader_electrons_with_the_hole": 0.15, "correction_for_the_hole's_images_already_included_eV": 2.45}}, {"line": "F 1s", "atom": "F5", "which_is": "F in F4W, bonded to W", "atoms_like_it_with_itself": 2, "bond_lengths_ang": {"W": [1.85]}, "height_over_the_clean_face's_outermost_heavy_atom_ang": 1.9, "doubt": "Its energy was slow to settle, probably as electrons drifted into a level that the hole pulls down. So every functional's value may include some or all of that transfer, and a measured line may be split, or lie higher. ", "binding_energy_eV": {"r²SCAN": 690.36, "HSE06": 690.36, "PBEsol": 690.36}, "shifts": [{"from": "free WF6's F bonded to W", "eV": {"r²SCAN": -3.03, "HSE06": -3.09, "PBEsol": -2.98}, "initial-state_part_in_r²SCAN_eV": -1.58, "final-state_part_in_r²SCAN_eV": -1.45}], "in_r²SCAN": {"bader_charge_without_and_with_the_hole_e": [-0.58, 0.04], "species'_gain_of_bader_electrons_with_the_hole": 0.37, "range_of_the_like_atoms'_initial-state_shifts_from_this_one_eV": [0.0, 0.12], "correction_for_the_hole's_images_already_included_eV": 2.34}}, {"line": "O 1s", "atom": "O6", "which_is": "surface O bonded to 3 Al, and to W of the species", "atoms_like_it_with_itself": 2, "bond_lengths_ang": {"Al": [1.85, 1.89, 1.99], "species W": [2.08]}, "height_over_the_clean_face's_outermost_heavy_atom_ang": -0.2, "binding_energy_eV": {"r²SCAN": 537.06, "HSE06": 537.08, "PBEsol": 537.13}, "shifts": [{"from": "the substrate's own line", "eV": {"r²SCAN": 1.73, "HSE06": 1.84, "PBEsol": 1.66}, "initial-state_part_in_r²SCAN_eV": 1.77, "final-state_part_in_r²SCAN_eV": -0.04}], "in_r²SCAN": {"bader_charge_without_and_with_the_hole_e": [-1.51, -0.91], "range_of_the_like_atoms'_initial-state_shifts_from_this_one_eV": [0.0, 0.05], "correction_for_the_hole's_images_already_included_eV": 2.2}}, {"line": "Al 2p3/2", "atom": "Al7", "which_is": "surface Al bonded to 3 O, and to F of the species", "atoms_like_it_with_itself": 1, "bond_lengths_ang": {"O": [1.77, 1.77, 1.78], "species F": [1.66]}, "height_over_the_clean_face's_outermost_heavy_atom_ang": 0.5, "binding_energy_eV": {"r²SCAN": 77.64, "HSE06": 77.57, "PBEsol": 77.56}, "shifts": [{"from": "the substrate's own line", "eV": {"r²SCAN": -1.06, "HSE06": -1.0, "PBEsol": -0.92}, "initial-state_part_in_r²SCAN_eV": -1.72, "final-state_part_in_r²SCAN_eV": 0.66}], "in_r²SCAN": {"bader_charge_without_and_with_the_hole_e": [2.5, 3.02], "correction_for_the_hole's_images_already_included_eV": 2.23}}, {"line": "Al 2p3/2", "atom": "Al8", "which_is": "surface Al bonded to 3 O, and to F of the species", "atoms_like_it_with_itself": 3, "bond_lengths_ang": {"O": [1.69, 1.71, 1.84], "species F": [1.77]}, "height_over_the_clean_face's_outermost_heavy_atom_ang": 0.3, "binding_energy_eV": {"r²SCAN": 79.43, "HSE06": 79.4, "PBEsol": 79.26}, "shifts": [{"from": "the substrate's own line", "eV": {"r²SCAN": 0.74, "HSE06": 0.83, "PBEsol": 0.79}, "initial-state_part_in_r²SCAN_eV": 0.28, "final-state_part_in_r²SCAN_eV": 0.46}], "in_r²SCAN": {"bader_charge_without_and_with_the_hole_e": [2.48, 2.98], "range_of_the_like_atoms'_initial-state_shifts_from_this_one_eV": [-0.91, 0.13], "correction_for_the_hole's_images_already_included_eV": 2.2}}, {"line": "O 1s", "atom": "O9", "which_is": "surface O bonded to Al, and to W of the species", "atoms_like_it_with_itself": 1, "bond_lengths_ang": {"Al": [2.14], "species W": [1.73]}, "height_over_the_clean_face's_outermost_heavy_atom_ang": 0.5, "doubt": "Its energy was slow to settle, probably as electrons drifted into a level that the hole pulls down. So every functional's value may include some or all of that transfer, and a measured line may be split, or lie higher. ", "binding_energy_eV": {"r²SCAN": 537.43, "HSE06": 537.56, "PBEsol": 537.47}, "shifts": [{"from": "the substrate's own line", "eV": {"r²SCAN": 2.1, "HSE06": 2.33, "PBEsol": 2.0}, "initial-state_part_in_r²SCAN_eV": 2.99, "final-state_part_in_r²SCAN_eV": -0.89}], "in_r²SCAN": {"bader_charge_without_and_with_the_hole_e": [-0.98, -0.64], "correction_for_the_hole's_images_already_included_eV": 2.24}}, {"line": "Al 2p3/2", "atom": "Al10", "which_is": "surface Al bonded to 5 O", "atoms_like_it_with_itself": 1, "bond_lengths_ang": {"O": [1.73, 1.79, 1.79, 1.99, 2.04]}, "height_over_the_clean_face's_outermost_heavy_atom_ang": -1.7, "binding_energy_eV": {"r²SCAN": 79.55, "HSE06": 79.48, "PBEsol": 79.31}, "shifts": [{"from": "the substrate's own line", "eV": {"r²SCAN": 0.85, "HSE06": 0.91, "PBEsol": 0.84}, "initial-state_part_in_r²SCAN_eV": 0.74, "final-state_part_in_r²SCAN_eV": 0.11}], "in_r²SCAN": {"bader_charge_without_and_with_the_hole_e": [2.49, 2.95], "correction_for_the_hole's_images_already_included_eV": 2.09}}], "agreement_of_the_functionals": {"shifts_whose_sign_they_agree_on": 10, "shifts_whose_sign_they_disagree_on": 0, "their_mean_span": "0.17 eV, or 7% of the shifts' mean size"}, "clean_face's_top_atoms'_binding_energies_in_r²SCAN_eV": ["Al bonded to 3 O, 0.0 Å deep: 79.04", "O bonded to 3 Al, 0.1 Å deep: 535.48", "Al bonded to 6 O, 1.0 Å deep: 78.19", "Al bonded to 6 O, 1.3 Å deep: 78.65"], "structure": {"about": "In Å, with z along the outward normal. The atoms with lines are numbered, and the rest of the species and the slab's nearest atoms follow.", "cell_ang": [[12.576, 0.0, 0.0], [-6.288, 10.891, 0.0], [0.0, 0.0, 20.0]], "atoms": ["W1 0.00 0.00 0.00", "F2 -1.67 1.18 0.51", "F3 7.13 -0.97 0.81", "F4 3.52 1.36 1.01", "F5 0.84 1.56 0.52", "O6 -0.34 1.33 -1.56", "Al7 7.10 -1.03 -0.85", "Al8 -1.02 -2.64 -1.05", "O9 1.33 -0.67 -0.88", "Al10 -0.23 0.05 -3.07", "F 0.29 -0.31 1.79", "F -0.78 -1.91 0.54", "Al 3.55 1.33 -0.63", "O -2.29 -3.66 -1.50", "O 0.53 -3.15 -1.56", "O -1.76 0.46 -3.76", "O 6.85 0.55 -1.60", "O 5.84 -2.07 -1.53", "O 8.64 -1.62 -1.53", "O 1.07 1.12 -3.68", "O 0.30 -1.57 -3.63", "Al -1.97 2.04 -1.03", "O -1.16 -0.86 -1.50", "Al 0.85 2.55 -2.39", "Al 1.73 -2.12 -2.39", "O -3.17 1.01 -1.63", "O 2.36 2.13 -1.60", "O -0.60 3.01 -3.63", "O 3.20 -2.50 -1.47", "O 0.41 4.04 -1.50", "Al -2.91 -0.53 -2.43", "O 4.18 -0.01 -1.51", "O -2.17 3.66 -1.49", "O 4.86 2.45 -1.41", "Al -1.91 -5.18 -2.38", "O -2.49 -1.95 -3.62"]}, "run_times": ["the ground state of a slab in VASP, in PBEsol and then r²SCAN and then HSE06, with its answer to a field (147 atoms): 2,002 s on 16 vCPUs (Intel Xeon).", "a core hole of a slab in VASP, in PBEsol and then r²SCAN and then HSE06, 10 runs (147 atoms): 874 to 3,126 s each on 16 vCPUs (AMD EPYC, Intel Xeon).", "a core hole of a slab in VASP, in r²SCAN and then HSE06 (147 atoms): 1,639 s on 16 vCPUs (Intel Xeon)."]}